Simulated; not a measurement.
{"formula": "CsMn2V2O7Cl", "space_group": "Pma2", "property": "lattice thermal conductivity", "of": {"temperature_K": 600}, "method": {"name": "the phonons' Boltzmann equation with three-phonon, four-phonon and isotope scattering but none by spins, and wave-like tunnelling between branches, on forces from r²SCAN+U", "program": "The DFT code, phono3py 4.13 and FourPhonon 1.3, with our own scripts for the force constants", "known_error": "In our tests near 300 K, some in PBEsol, crystals that were too anharmonic for this method or had imaginary modes came out at 0.3 to 4 times the measured value."}, "notes": ["The crystal is taken as perfectly ordered, and any mixing of its elements on one kind of site, as in a solid solution, would usually lower the conductivity, and greatly if their masses differ widely.", "An element's sites are numbered in the order in which the structure lists them.", "Wavevectors q are in the reciprocal axes of the conventional cell.", "The remaining notes are on the crystal's structure and ground state.", "In our tests on oxides of divalent Mn or Ni, the gap in r²SCAN with a U was mostly too narrow, by up to 1.8 eV.", "r²SCAN+U can choose the wrong magnetic order, or give one to a crystal that really has none."], "caution": "Some of these results are doubtful; see the notes after them.", "values": {}, "structure": {"cell": {"a": 14.924, "b": 5.546, "c": 5.311}, "sites": [["Cs", "2c", 0.25, 0.0393, 0], ["Mn", "2a", 0, 0, 0.4132], ["Mn", "2b", 0, 0.5, 0.0308], ["V", "4d", 0.1366, 0.5178, 0.5061], ["O", "2c", 0.25, 0.4246, 0.4539], ["O", "4d", 0.0688, 0.3259, 0.3379], ["O", "4d", 0.1139, 0.5027, 0.815], ["O", "4d", 0.1203, 0.8006, 0.4036], ["Cl", "2a", 0, 0, 0.8958]], "relaxed_in": "r²SCAN+U (U = 1.7 eV on Mn and 1 eV on V)", "starting_structure": "a calculated one from the Materials Project"}, "ground_state": {"method": "r²SCAN+U", "program": "dft", "energy_above_hull_meV_per_atom": 3, "magnetic_order": "antiferromagnetic"}, "notes_on_the_results": {"notes": ["The conductivity isn't settled, since at 600 K the calculated widths of its phonons are on average 13.1% of their frequencies, and we trust this perturbation theory only up to 8%. Without four-phonon scattering, whose calculated rates are unsure once they are so high, the mean width would be 8.7%. The fitted force constants give no imaginary phonon.", "The solution itself came to 0.72 W/(m K), as a mean over directions. That and the figures below may be far off, and count as no values. In our tests, crystals that were too anharmonic mostly came out at 0.4 to 0.9 times their measured conductivities, but CuI at 4 times. The force constants were fitted to the forces in 36 randomly displaced supercells, with Born charges found by perturbation theory with PBEsol+U, on the crystal as relaxed in that, with a U of 3.9 eV on Mn and 2.4 eV on V.", "By direction, the solution came to 0.92 W/(m K) along a, 0.66 along b and 0.59 along c.", "The forces are those of the antiferromagnetic state that was calculated, at 0 K. Its spins then have less symmetry than the crystal, so the fit averages the force constants over their domains, and misses the harmonic forces by 6.1%. Heat that the spins carry is left out, and so is their scattering of phonons. That scattering would lower the lattice's part, above all where the spins are disordered. In our test at 300 K, MnF₂, MnO and MnTe, and NiO and Fe₂O₃ with a U, came out at 0.7 to 1.4 times their measured conductivities, but Cr₂O₃ at 3.4 times.", "The heat capacity is 2.26 MJ/(m³ K). In displacements as large as classical thermal motion's, the cubic forces are 23% of the harmonic ones. The strongest bonds set that figure, which says little of a loosely held atom. Over all the modes, most of which carry little heat, the phonons' widths are on average 13.1% of their frequencies, and would be 8.7% without four-phonon scattering. Four-phonon collisions make 23% of the scattering of those that carry the heat.", "Half of the heat is carried by phonons below 98 cm⁻¹, and nine tenths below 780, in a spectrum that reaches 933 and whose widest gap runs from 538 to 767. Half is carried by free paths of over 0.54 nm, in modes that hold 5.4% of the heat capacity. Half is carried by phonons that are faster than 1.5 km/s, and half by those that live longer than 0.39 ps. These medians follow whichever modes still carry the heat, so more scattering can raise them.", "By frequency, in steps of 100 cm⁻¹ from zero, the shares of the heat are 50, 16, 13, 6, 1, 3, 0, 4 and 5%, with 2% above 900. By branch, counted from the lowest at each wavevector, the first 6 carry 10, 13, 5, 1, 4 and 0%, and the other 72 together 67%.", "These are the 8 modes with the largest shares of the heat on this mesh of 243 wavevectors, each with its number of equivalent wavevectors, its frequency, speed and lifetime, and their joint share: branch 2 at q = (0, 1/9, 0), ×2, 17 cm⁻¹, 2.4 km/s, 11 ps, 3.6%; branch 1 at q = (1/3, 0, 0), ×2, 17 cm⁻¹, 2.2 km/s, 8.9 ps, 3.1%; branch 5 at q = (1/3, 0, 0), ×2, 35 cm⁻¹, 3.1 km/s, 3.7 ps, 2.6%; branch 2 at q = (1/3, 0, 1/9), ×4, 25 cm⁻¹, 2.2 km/s, 3.4 ps, 1.8%; branch 3 at q = (0, 0, 1/9), ×2, 29 cm⁻¹, 3.7 km/s, 2.1 ps, 1.8%; branch 1 at q = (1/3, 1/9, 1/9), ×8, 25 cm⁻¹, 2.0 km/s, 1.8 ps, 1.4%; branch 2 at q = (1/3, 1/9, 1/9), ×8, 30 cm⁻¹, 1.9 km/s, 1.9 ps, 1.3%; branch 2 at q = (0, 1/9, 1/9), ×4, 23 cm⁻¹, 2.3 km/s, 2.3 ps, 1.3%. The modes nearest Γ also stand for the longer waves that the mesh misses, so their shares, and those of the lowest frequencies, depend on the mesh. The four-phonon rates are sampled at random, so the lifetime and share of a mode that is scattered mostly that way can be far off.", "It would be 14% higher without four-phonon scattering, the same with one isotope of each element, and the same by relaxation times, which treat every collision as resisting the flow. Tunnelling between modes gives 68% of it, or 0.49 W/(m K), which is left out of the shares of the heat above. Our own correction for the longest sound waves, which phono3py's mesh samples poorly, gives 3% of the conductivity. In grains of 100 nm, whose walls scatter every phonon, it is 0.72 W/(m K), or 100% as much. That includes 0.49 W/(m K) of tunnelling, which was calculated again with the walls' scattering added to the modes' widths. Of the heat in those grains, tunnelling aside, half is carried below 108 cm⁻¹ and nine tenths below 781, and the lowest three branches carry 26%. With tunnelling, the conductivity within such a grain is 0.91 W/(m K) along a, 0.65 along b and 0.59 along c. Tunnelling isn't calculated again for the mean values without four-phonon scattering and with one isotope of each element, but is held at 0.49 W/(m K).", "By the fitted force constants, the lowest optical mode at Γ is 38 cm⁻¹, with 56% of its kinetic energy on Cs and 25% on Mn (25% on Mn2); and the lowest mode of the waves that double the cell, at q = (1/2, 0, 0), is 25 cm⁻¹, moving the atoms mostly along b, with 35% of its kinetic energy on Cs, 26% on Mn (17% on Mn2), 19% on O and 16% on V. Under 40 cm⁻¹ the fit can be off by tens of cm⁻¹, and can hide a weak instability. A mode can be low because its atoms are heavy, so these shares needn't show which atom is held most loosely.", "At 600 K its phonons are strongly damped. Heat then also shifts their frequencies, which is left out, and can change the value by a third or more.", "A separate calculation of its harmonic spectrum, by frozen waves, found no imaginary mode at its own wavevectors."]}, "run_times": {"this_property": ["Drawing of randomly displaced supercells: 5 s on 4 vCPUs (AMD EPYC).", "r²SCAN+U single point, 40 runs (spin-polarised): from 34 s (156 atoms, 2 k-points) to 4.5 min (260 atoms, 3 k-points) on 16 vCPUs, summing to 63 min.", "PBEsol+U single point, 2 runs (52 atoms, spin-polarised): 21 s (16 k-points) and 61 s (48 k-points) on 16 vCPUs (AMD EPYC).", "PBEsol+U relaxation (52 atoms, 16 k-points, spin-polarised, 7 steps): 44 s on 16 vCPUs (AMD EPYC).", "PBEsol+U single point with band energies, 3 runs (52 atoms, 48 k-points, spin-polarised): from 72 s (bands at 10 k-points) to 1.8 min (bands at 26 k-points) on 16 vCPUs (AMD EPYC), summing to 4.8 min.", "PBEsol+U DFPT permittivity and Born charges with their ground state (52 atoms, 18 k-points, further k-points of its own for the field's response, spin-polarised): 5.5 min on 16 vCPUs (AMD EPYC).", "phono3py and FourPhonon, phonon Boltzmann transport with three-phonon scattering and randomly sampled four-phonon processes, after a fit of force constants to given forces (26 atoms, 243 three-phonon q-points): 6.9 min on 16 vCPUs (Intel Xeon).", "Together these used 22 vCPU-hours."]}}